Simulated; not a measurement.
{"what": "Modifying a surface, as before an etch: added HF, on hydroxylated monoclinic ZrO₂(-111), with 4.5 bridging OH per nm²", "coverage": "2 HF molecules in the cell, which is 1.5 per nm², or 2/3 for each (1×1) cell of the unreconstructed face", "series": "The coverage changes, through 1, 2, 4, 6 and 8 in the cell.", "method": "Plane-wave PAW DFT in our DFT code, with a smooth cutoff centred on 570 eV, a Γ-centred 2×2 mesh, a dipole correction, and Gaussian smearing of 0.02 eV, extrapolated to zero. Slabs and gases were relaxed in r²SCAN+rVV10. RPBE, rev-vdW-DF2 and HSE06 are single points on the r²SCAN+rVV10 structures and lattice, and of those only rev-vdW-DF2 has dispersion. The cell keeps the untreated lattice, so a modified layer can be strained. Energies have no zero-point, thermal or spin–orbit terms, and none is a barrier. Each slab's energy had a search for lower electronic states, spin-polarised ones included (a lighter one in HSE06). Each gas is the lowest of a few shapes, in each functional's own lowest spin, which needn't be the measured ground state.", "starting_surface": "Zr₃₆H₁₂O₇₈, over 133.1 Å². The slab was cut from the bulk crystal, with 3 trilayers, of which the lowest is held. Water was split on it, at places that were sought with the learned potential PET-MAD and ranked in r²SCAN+rVV10. Its back has the same ending, which is held too. Every OH bridges two Zr, whereas half of those on the like face of HfO₂ are terminal, so the two differ in their sites as well as their cation.", "search": "Basin hopping with short anneals, on the learned potentials PET-MAD-XS and PET-MAD-S (1.6), which have no spin, tried 4,048 structures, with the added atoms on the surface, in its bonds and beneath it. From the lowest, 200 more were tried on another learned potential. The lowest structures on like materials and with other added elements were also tried here, first on a learned potential. The structure shown was missed by this coverage's own search, and made from the lowest on a material with other elements of the same groups. The surface's own atoms could move, but none was added or lost. A structure didn't count if a molecule had come off (but for a hydride that hydrogen bonds hold), if two like added atoms had bonded, if one lay among the held atoms, or if it stood over 6 Å above the starting top. DFT calculated 21 of them and relaxed 18, with PET-MAD-S choosing the optimiser's steps. The lowest in this cell needn't be the real surface's form, nor one that it can reach.", "known_errors": "This surface's values haven't been checked against measurements. On elemental metals, r²SCAN+rVV10 overbound 14 measured adatoms by a mean 12% of their bonds (0.41 eV), and RPBE erred by 5%. Against nine measured enthalpies of reactions among main-group gases, the bare electronic energies were off by a mean 2% (0.16 eV) in r²SCAN+rVV10, 8% in RPBE, 5% in rev-vdW-DF2 and 2% in HSE06. Against four of tungsten's fluorides, which also lack spin–orbit coupling, r²SCAN+rVV10 overbound by a mean 7% (0.9 eV). Removal energies haven't been checked against measurements, and aren't etch rates. They can jump by several eV between coverages, with how well the hole heals. Of about 1,600 whose remaining atoms another calculation also reached, a fifth were over 10% lower with the rest in its lowest known form. RPBE's removal energies can be far below the others'. In one test each on Si, TiN and HfO₂, relaxing the slabs in RPBE at its own volume raised them by 1, 5 and 19% (up to 0.65 eV), which closed under a fifth of that difference. A second search, twice as hard and from another seed, ended over 0.05 eV a cell above or below the first in 3 of 78 plain overlayers, and in 33 of 76 rebuilt layers. Those 33 differed by a median 3% of the mean reaction energy (0.04 eV), and four by over 10%. On the same structures and one k-point, VASP differed from our DFT code by a mean 0.7% in both 173 reaction energies (0.01 eV) and 100 removal energies (0.03 eV). Lower structures can still have been missed. A rebuilt layer's shift of levels depends on the structure that its search ended in, which all the methods share. In 76 such layers a second search moved it by a mean 22% (0.24 eV) in r²SCAN+rVV10, and by up to 2 eV, with a change of sign. It moved 78 plain overlayers' shifts by a mean 4%, and seven of those by 0.05 to 0.5 eV.", "lowest_structure_in_r²SCAN+rVV10": "Back bonds broken in the cell: 4 (4 of them to the starting surface's bridging OH, NHₓ or F). Added atoms that lie beneath a neighbour, other than H on N, O or a halogen: 0. Still whole: 0 of the 2 HF. New bonds among the surface's own atoms: 1 Zr–O. Formed, and still on the surface: 2 H₂O (2 bonded to an atom of the surface).", "reaction_energies_eV (negative is downhill)": [{"reaction": "HF(g) → HF(surface, split or whole)", "mean_from_the_starting_surface": {"r²SCAN+rVV10": -1.82, "RPBE": -1.39, "rev-vdW-DF2": -1.68, "HSE06": -1.71}, "methods_on_its_sign": "they agree", "mean_from_1_to_2_in_the_cell": {"r²SCAN+rVV10": -1.84, "RPBE": -1.41, "rev-vdW-DF2": -1.71, "HSE06": -1.75}}], "taking_off_an_atom": {"about": "The energy to take one atom of the surface into the gas, alone or with ligands from within 5 Å. PET-MAD-S ranked up to 12 unlike atoms that have enough within that reach, mostly with only their own and the nearest others, and DFT relaxed what the easiest of those left behind. That had no further search, so each value is an upper bound on its reaction's energy in this cell. A lone atom was taken from a modified site. Bonds and moves are net changes, since a like atom can drop into the hole. Only these products were tried.", "from_this_surface": [{"leaves_as": "H₂O(g)", "its_unpaired_electrons_in_r²SCAN+rVV10": 0, "energy_eV": {"r²SCAN+rVV10": 1.27, "RPBE": 0.73, "rev-vdW-DF2": 1.15, "HSE06": 1.09}, "methods_on_the_sign": "they agree", "bonds_cut": {"Zr–O": 2, "O–H": 1}, "net_bonds_gained_by_the_rest": {"Zr–F": 1, "Zr–O": 1}, "its_ligands": "It had 1 of its 2 ligands, and took 1 from other atoms.", "atoms_tried": 12, "largest_move_of_the_rest_Å": 2.5}]}, "the_modified_layer": {"about": "All in r²SCAN+rVV10, as means over each group. For the surface's own atoms, two numbers are the values before and after the modification. Bonds are judged by distance. A back bond joins two of the starting surface's atoms, other than H and terminal groups, and counts as broken once it's 25% longer or another atom has gone into it. ICOHP (more negative for a stronger covalent bond, and not a bond energy) and the bond order ICOBI come from our DFT code's own, still provisional projection, and compare only between bonds of the same elements. Bader's charges are left out where their basins are in doubt. Löwdin's depend on the projection, and show only trends.", "added_atoms": [{"atoms": "2 F, bonded to 1 Zr", "height_over_those_Å": 1.95, "Bader_charge_e": -0.76, "Löwdin_charge_e": -0.51, "F–Zr": {"length_Å": 2.02, "ICOHP_eV": -5.0, "ICOBI": 0.6}}, {"atoms": "2 H, bonded to 1 O", "height_over_those_Å": 0.27, "Bader_charge_e": 0.67, "Löwdin_charge_e": 0.4, "H–O": {"length_Å": 1.017, "ICOHP_eV": -8.46, "ICOBI": 0.64}}], "lowest_and_highest_added_atom_over_the_starting_top_Å": [0.19, 0.37], "mean_distance_to_the_nearest_like_added_atom_Å": {"H": 5.72, "F": 6.87}, "the_surface's_atoms": [{"atoms": "2 O, bonded to 1 H of the added atoms", "rise_Å": 0.39, "Bader_charge_e": [-1.26, -1.28], "change_of_Löwdin_charge_e": 0.09, "back_bonds_an_atom": {"before": 2.0, "kept": 1.0, "broken": 1.0}, "kept_back_bonds": {"to": "Zr", "length_Å": [2.188, 2.234], "ICOHP_eV": [-3.87, -3.32], "ICOBI": [0.532, 0.411]}}, {"atoms": "2 Zr, bonded to 1 F of the added atoms", "rise_Å": 0.06, "Bader_charge_e": [2.7, 2.74], "change_of_Löwdin_charge_e": 0.02, "back_bonds_an_atom": {"before": 7.0, "kept": 6.0, "broken": 1.0}, "kept_back_bonds": {"to": "O", "length_Å": [2.177, 2.189], "ICOHP_eV": [-3.98, -3.82], "ICOBI": [0.539, 0.495]}}], "broken_back_bonds_in_the_cell": 4}, "levels_eV": {"about": "The edges are the highest filled and lowest empty levels on the mesh, from the vacuum over the top face. The whole slab's are often states of its untreated back, so the upper half's take only levels with a third or more of their weight above about the starting slab's middle, and can jump by 1 eV or more as a level crosses that share. They are a thin slab's, which may be surface states, and aren't the bulk's ionisation energy or electron affinity.", "edges": {"r²SCAN+rVV10": {"before": {"whole_slab": [-6.5, -2.13], "upper_half": [-6.5, -2.13]}, "after": {"whole_slab": [-6.77, -2.41], "upper_half": [-6.77, -2.41]}}, "HSE06": {"before": {"whole_slab": [-7.2, -1.72], "upper_half": [-7.2, -1.72]}, "after": {"whole_slab": [-7.51, -2.05], "upper_half": [-7.51, -2.05]}}}, "rise_of_the_vacuum_level_over_the_held_atoms'_potential": {"r²SCAN+rVV10": 0.3, "RPBE": 0.28, "rev-vdW-DF2": 0.26, "HSE06": 0.35}}, "other_structures": {"others_that_r²SCAN+rVV10_relaxed_to_within_0.01_to_0.2_eV_a_cell": 7, "some_with_other_sites_or_bonds (which needn't be the next lowest)": [{"r²SCAN+rVV10_energy_above_this_one_eV_a_cell": 0.03, "added_atoms": "2 F bonded to 1 Zr; 2 H bonded to 1 O. Broken bonds of the surface's own: 2."}, {"r²SCAN+rVV10_energy_above_this_one_eV_a_cell": 0.44, "added_atoms": "2 H bonded to 1 O; 1 F bonded to 2 Zr; 1 F bonded to 3 Zr. Broken bonds of the surface's own: 5. New ones: 1."}, {"r²SCAN+rVV10_energy_above_this_one_eV_a_cell": 0.78, "added_atoms": "2 F bonded to 1 Zr; 2 H bonded to 1 O. Broken bonds of the surface's own: 0. New ones: 2."}]}, "structure": {"about": "Relaxed in r²SCAN+rVV10, in Cartesian Å, and without its 78 deepest atoms.", "cell": [[11.97, 0.0, 0.0], [-4.981, 11.115, 0.0], [0.0, 0.0, 30.0]], "added": ["F 10.25 3.45 12.80", "F 4.48 7.17 12.78", "H 8.79 2.96 12.77", "H 1.10 6.74 12.62"], "others": ["H -0.82 7.26 13.30", "H 2.79 6.62 12.80", "H 7.29 3.48 12.72", "H 7.07 6.49 12.60", "H 0.49 2.43 12.57", "O -0.27 7.36 12.52", "O 7.86 2.74 12.47", "O 1.99 6.27 12.37", "H 0.52 9.11 12.16", "O 0.89 9.89 11.70", "O 6.80 6.28 11.70", "O 0.56 2.73 11.66", "O -2.37 5.49 11.14", "O 3.30 1.72 11.13", "O 3.95 9.21 11.10", "O -1.81 9.24 11.09", "O 9.68 1.55 10.94", "O 4.05 5.25 10.89", "Zr 5.03 7.30 10.86", "Zr -1.26 3.63 10.82", "O 6.44 8.91 10.78", "O 5.78 1.48 10.76", "Zr -0.62 11.01 10.65", "Zr -1.11 7.04 10.56", "O 0.07 5.20 10.56", "O 0.28 0.17 10.53", "Zr 5.20 10.72 10.43", "Zr 4.54 3.30 10.40", "O 6.54 3.87 10.31", "Zr 7.71 2.04 10.30", "Zr 2.04 5.74 10.26", "Zr -3.65 9.48 10.18", "O 0.87 7.61 10.13", "Zr 2.17 9.18 10.04", "Zr 7.85 5.47 10.04", "Zr 1.51 1.77 10.03", "O -3.16 7.48 9.70", "O 8.06 0.05 9.66", "O 2.43 3.74 9.64", "O 3.30 7.34 9.52", "O 8.95 3.63 9.50", "O -2.38 11.09 9.39", "O 6.12 6.49 9.22", "O -0.24 2.70 9.20", "O 0.45 10.29 9.13", "O 5.25 10.37 8.47", "O -1.11 6.63 8.46", "O 4.54 2.89 8.45"]}, "run_times": ["r²SCAN+rVV10 relaxation of the starting surface in our DFT code, with other functionals' single points (126 atoms): 609 s on 16 vCPUs (AMD EPYC).", "r²SCAN+rVV10 relaxations of a gas in our DFT code, with other functionals' single points, 2 runs (2 to 3 atoms): 800 to 1,851 s each on 8 vCPUs (AMD EPYC).", "relaxations with the treatment undone, on the learned potential PET-MAD-S (1.6): 86 s on 16 vCPUs (Intel Xeon 6975P-C).", "HSE06 single points in our DFT code, from r²SCAN+rVV10's states (126 atoms): 54 s on one H200.", "basin hopping on the learned potentials PET-MAD-XS and PET-MAD-S (1.6), 2 runs (130 atoms): 1,355 to 1,715 s each on 16 vCPUs (AMD EPYC).", "random changes to structures, with no calculation: 8 s on 4 vCPUs (AMD EPYC).", "relaxations with a learned potential, and not DFT, 3 runs (130 atoms): 1 to 29 s each on one shared H100.", "r²SCAN+rVV10 relaxations of a coverage's candidates in our DFT code, with other functionals' single points, 2 runs (130 atoms): 1,374 to 2,709 s each on 16 vCPUs (AMD EPYC, AMD EPYC 9755).", "r²SCAN+rVV10 relaxations of the surfaces that products leave behind, in our DFT code, with other functionals' single points (127 atoms): 2,379 s on 16 vCPUs (AMD EPYC 9755).", "HSE06 single points in our DFT code, from r²SCAN+rVV10's states (130 atoms): 93 s on one H100."]}